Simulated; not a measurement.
{"formula": "LaInO3", "space_group": "Pnma", "property": "the gap and the moments in HISS, a hybrid with two range separations", "method": {"name": "a middle-range hybrid, starting from the crystal as relaxed in r²SCAN", "program": "dft", "run_in": "HISS", "in_general": "HISS has exact exchange only at middle range (Lucero et al., 2012). Spin–orbit coupling and zero-point motion are left out. Allowing for those, in our tests it usually beat HSE06 in main-group semiconductors above 1.5 eV (tetrahedral ones mostly within 0.3), copper and silver halides, and wide-gap ionic crystals, though there it stays too narrow. Narrower gaps were too wide, and transition-metal oxides' by up to 3 eV. The DFT code gives the levels and the moments, and our own scripts find the band edges among them.", "caveats": ["The authors of HISS fitted its three parameters partly to the band gaps of a small set of solids, and this crystal may have been among them."]}, "notes": ["The DFT code calculated the crystal as relaxed in r²SCAN, with no atom moved, in HISS, which has exact exchange only at middle range, on PBE: at most 36%, where two electrons are 0.8 Å apart, and none where they meet or are far apart."], "structure": {"cell": {"a": 5.95, "b": 8.251, "c": 5.735}, "sites": [["La", "4c", 0.0533, 0.25, 0.4845], ["In", "4a", 0, 0, 0], ["O", "4c", 0.4552, 0.25, 0.6129], ["O", "8d", 0.1983, 0.5597, 0.696]], "relaxed_in": "r²SCAN", "starting_structure": "a measured one from the Crystallography Open Database"}, "values": {"band_gap_by_HISS_in_eV": 5.19, "excess_of_the_least_direct_gap_over_the_band_gap_by_HISS_in_eV": 0}, "notes_on_the_results": {"notes": ["Band gap (HISS): 5.19 eV, direct, at Γ. r²SCAN's own gap is 3.50 eV, and direct."]}, "run_times": {"this_calculation": ["HISS single point with band energies (20 atoms, 24 k-points, bands at 5 k-points): 99 s on 16 vCPUs (AMD EPYC)."]}}